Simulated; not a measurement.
{"material": "AlN with Sc on 4.17% of the cation sites, stress-free", "series": ["AlN with 2 X on cation sites, in a cell of 48 formula units, stress-free: the element X changes", "AlN with n Sc on cation sites, in a cell of 48 formula units, stress-free: the number n changes"], "method": "Plane-wave PAW DFT in our DFT code, with static nuclei, in a neutral periodic cell of 48 formula units, Al46Sc2N48. Structures were searched with the learned potential PET-MAD, which also proposed the steps, and relaxed on r²SCAN+rVV10's forces at the k-point (¼, ¼, ¼). Values in r²SCAN, PBEsol and LDA are each relaxed again in that functional, on its own lattice, and HSE06's are single points on the r²SCAN+rVV10 structures. Energies, gaps and charges are taken on four k-points that include Γ, after a search for lower electronic states, which also tries spin in the main method, and in the others if the gap is narrow. A gap is between the last filled and the first empty level there, a defect's included. The smooth cutoff is centred at 570 eV, or 510 eV in HSE06. The cell's size and c/a are free, and it keeps its hexagonal shape. The cations are in one fixed quasi-random arrangement. Coordinations are Hoppe's effective ones, with their weighted bond lengths. The dopants' and vacancies' sites aren't searched again in the reversed state, so it can differ in energy. Uniform reversal is a climbing elastic band on which the columns of atoms along c are held in step. The atoms are otherwise free. A barrier is its top over the starting state. That top wasn't tested for a second unstable direction, so a lower way may lie beside it. The polarisation is half the charge that a reversal moves along c, by Berry phases. Those phases, and the images' and the reversed state's energies, are at (¼, ¼, ¼). The steepest slope is the field along c at which the band's own path would run downhill throughout. Nothing is relaxed in a field, so it only estimates the intrinsic coercive field. Real films switch by nuclei and moving walls, at lower fields. The free path holds no atoms, and its barrier depends on the cell's size. It was searched with PET-MAD, on which its way between the saddles rests. The other methods have only the saddle that is highest in the main one.", "known_errors": ["The checks against measurements give mean differences, for r²SCAN+rVV10 unless another method is named. Our marks were set beforehand. A value's is in brackets, and changes between compositions or stresses have to be within 50% of their size, with 80% going the right way.", "The polarisation, against the remanent one of AlScN, AlBN, AlYN, AlGdN, GaScN and ZnMgO films: 7% off on 15 values (mark 10%); the changes are 37% off; 6 of 6 go the right way. This met our marks.", "The steepest slope of a uniform reversal's energy against its polarisation, in stress-free cells, against alloy films' coercive fields: 4.0 times as large on 9 values (mark 50%). This missed our marks. In clamped AlScN it's 6 times. Films switch by nuclei and moving walls.", "That slope's relative changes, against those of coercive fields: the changes are 39% off; 12 of 14 go the right way. This met our marks.", "Barriers have no measured values. Other dopants weren't checked, nor the effects of vacancies.", "VASP's r²SCAN+rVV10 differs by 1% on 6 barriers (of 228 meV per formula unit on average).", "In undoped crystals, on 24 barriers (of 409 meV per formula unit on average), the differences from the RPA are 3% for r²SCAN+rVV10, 4% for r²SCAN, 8% for PBEsol, 4% for LDA and 2% for HSE06.", "The free path is searched twice, the second time harder, and the lower sound one is kept. ", "Our DFT code warns that the Berry phases' mesh is coarse, but 2×2×4 k-points changed 7 polarisations by 0.2% at most.", "Another quasi-random arrangement of the dopants changed 12 uniform barriers by 4% on average, and 19 meV per formula unit at most."], "starting_state": {"r²SCAN+rVV10": {"a_A": 3.122, "c_A": 4.983, "c_over_a": 1.596, "mean_u": 0.3826, "least_and_most_buckling_of_a_column_A": [0.48, 0.6], "volume_per_cation_site_A3": 21.03, "by_element": {"Al": {"coordination": 4.0, "bond_A": 1.892, "bader_charge_e": 2.5}, "Sc": {"coordination": 4.0, "bond_A": 2.049, "bader_charge_e": 1.88}, "N": {"coordination": 4.0, "bond_A": 1.895, "bader_charge_e": -2.47}}}, "gap_eV": {"r²SCAN+rVV10": 4.84, "HSE06": 5.57}}, "uniform_reversal": {"by the layered hexagonal structure": {"motion": "Each buckled layer flattens, and buckles the other way.", "barrier_meV_per_formula_unit": {"r²SCAN+rVV10": 205.0, "r²SCAN": 213.7, "PBEsol": 172.6, "LDA": 171.1, "HSE06": 202.4}, "polarisation_uC_per_cm2": {"r²SCAN+rVV10": 132.4, "r²SCAN": 132.2, "PBEsol": 131.3, "LDA": 133.4}, "steepest_slope_as_a_field_there_and_back_MV_per_cm": {"r²SCAN+rVV10": [29.0, 29.0], "r²SCAN": [29.7, 29.7], "PBEsol": [25.0, 25.1], "LDA": [25.3, 25.4]}, "reversed_state's_energy_meV_per_formula_unit": {"r²SCAN+rVV10": 0.0, "r²SCAN": 0.0, "PBEsol": 0.0, "LDA": 0.0}, "r²SCAN+rVV10": {"anions'_mean_travel_against_the_cations_A": 1.17, "effective_charge_of_an_anion_over_that_travel_e": -2.97, "images": {"charge_switched_uC_per_cm2": [0.0, 8.4, 20.0, 37.4, 62.0, 94.4, 132.6, 170.4, 202.9, 227.6, 245.2, 256.5, 264.9], "energy_meV_per_formula_unit": [0.0, 16.6, 59.5, 121.8, 181.0, 205.1, 196.1, 205.1, 181.0, 121.3, 58.3, 16.6, 0.0], "largest_force_left_eV_per_A": 0.08}}, "top": {"r²SCAN+rVV10": {"a_A": 3.278, "c_A": 4.277, "c_over_a": 1.305, "mean_u": 0.5313, "least_and_most_buckling_of_a_column_A": [-0.14, -0.11], "volume_per_cation_site_A3": 19.9, "by_element": {"Al": {"coordination": 4.3, "bond_A": 1.927, "bader_charge_e": 2.52}, "Sc": {"coordination": 4.7, "bond_A": 2.076, "bader_charge_e": 1.88}, "N": {"coordination": 4.3, "bond_A": 1.931, "bader_charge_e": -2.5}}}, "gap_eV": {"r²SCAN+rVV10": 3.83, "HSE06": 4.55}}}}, "lowest_free_path_found": {"search": "PET-MAD relaxed 10 paths, towards 1 reversed state. The one that was kept, by its r²SCAN+rVV10 top, began as the route by the layered hexagonal structure, taken by single columns. It has 22 high summits in PET-MAD, of which r²SCAN+rVV10 refined 1.", "barrier_meV_per_formula_unit": {"r²SCAN+rVV10": 87.6, "r²SCAN": 84.1, "PBEsol": 85.5, "LDA": 88.9, "HSE06": 84.6}, "r²SCAN+rVV10": {"barrier_eV_per_cell": 4.2, "barrier_over_the_lowest_uniform_one": 0.43, "columns_at_the_top": {"under a fifth of the way": 10, "on their way": 1, "over four fifths of the way": 13}}, "top": {"r²SCAN+rVV10": {"a_A": 3.131, "c_A": 5.05, "c_over_a": 1.613, "mean_u": 0.5164, "least_and_most_buckling_of_a_column_A": [-0.64, 0.64], "volume_per_cation_site_A3": 21.44, "by_element": {"Al": {"coordination": 3.9, "bond_A": 1.886, "bader_charge_e": 2.5}, "Sc": {"coordination": 4.0, "bond_A": 2.05, "bader_charge_e": 1.89}, "N": {"coordination": 3.9, "bond_A": 1.89, "bader_charge_e": -2.48}}}, "gap_eV": {"r²SCAN+rVV10": 4.29, "HSE06": 5.01}}}, "changes": {"from": "AlN, stress-free", "the barrier to uniform reversal by the layered hexagonal structure, in meV per formula unit": {"r²SCAN+rVV10": -21.2, "r²SCAN": -21.1, "PBEsol": -21.9, "LDA": -23.0, "HSE06": -21.2, "methods_agree_on_the_sign": "yes"}, "the barrier on the lowest free path found, in meV per formula unit": {"r²SCAN+rVV10": -7.4, "r²SCAN": -7.3, "PBEsol": -7.0, "LDA": -7.1, "HSE06": -7.4, "methods_agree_on_the_sign": "yes"}, "the polarisation that reverses by the layered hexagonal structure, in μC/cm²": {"r²SCAN+rVV10": -2.6, "r²SCAN": -2.5, "PBEsol": -2.5, "LDA": -2.6, "methods_agree_on_the_sign": "yes"}}, "r²SCAN+rVV10_structure_at_the_top_by_the_layered_hexagonal_structure": {"cell_A": [[9.834, 0.0, 0.0], [0.0, 11.355, 0.0], [0.0, 0.0, 8.554]], "fractional_positions": {"Al": "0.0002 0.0010 0.9631; 0.1655 0.2521 0.9627; 0.0013 0.1672 0.2120; 0.1666 0.4181 0.2130; 0.9980 0.0004 0.4623; 0.1653 0.2539 0.4627; 0.0008 0.1668 0.7135; 0.1659 0.4179 0.7126; 0.9995 0.4996 0.9633; 0.1663 0.7488 0.9626; 0.0016 0.6666 0.2115; 0.1649 0.9152 0.2097; 0.9985 0.4997 0.4623; 0.1641 0.7467 0.4628; 0.0002 0.6653 0.7139; 0.1633 0.9146 0.7156; 0.3321 0.0006 0.9601; 0.5011 0.2502 0.9628; 0.3320 0.1690 0.2085; 0.4987 0.4142 0.2118; 0.5007 0.2527 0.4627; 0.3327 0.1706 0.7167; 0.4997 0.4164 0.7137; 0.3332 0.4998 0.9621; 0.4987 0.7496 0.9594; 0.3308 0.6667 0.2121; 0.4989 0.9184 0.2081; 0.3335 0.5001 0.4636; 0.4994 0.7490 0.4662; 0.3324 0.6660 0.7135; 0.5029 0.9163 0.7171; 0.6676 0.0009 0.9637; 0.8335 0.2486 0.9617; 0.6667 0.1669 0.2134; 0.8348 0.4123 0.2117; 0.6692 0.9998 0.4618; 0.8342 0.2487 0.4638; 0.6665 0.1666 0.7123; 0.8345 0.4150 0.7138; 0.6673 0.4975 0.9599; 0.8350 0.7513 0.9585; 0.8359 0.9192 0.2115; 0.6680 0.4961 0.4656; 0.8367 0.7522 0.4671; 0.6674 0.6657 0.7111; 0.8336 0.9187 0.7139", "Sc": "0.3326 0.0009 0.4674; 0.6677 0.6661 0.2170", "N": "0.0014 0.0019 0.2267; 0.1662 0.2517 0.2272; 0.0016 0.1666 0.4790; 0.1653 0.4192 0.4776; 0.9999 0.0011 0.7305; 0.1651 0.2523 0.7299; 0.0004 0.1673 0.9780; 0.1667 0.4181 0.9795; 0.9986 0.4999 0.2271; 0.1662 0.7488 0.2269; 0.9994 0.6641 0.4803; 0.1542 0.9096 0.4803; 0.9995 0.4994 0.7300; 0.1662 0.7485 0.7302; 0.9992 0.6661 0.9769; 0.1656 0.9155 0.9772; 0.3317 0.0019 0.2209; 0.4989 0.2488 0.2271; 0.3326 0.1800 0.4819; 0.5000 0.4176 0.4800; 0.3322 0.0005 0.7328; 0.5015 0.2503 0.7300; 0.3326 0.1685 0.9755; 0.4996 0.4167 0.9772; 0.3340 0.5002 0.2288; 0.4883 0.7559 0.2298; 0.3322 0.6663 0.4799; 0.5118 0.9118 0.4827; 0.3330 0.4995 0.7283; 0.4995 0.7489 0.7281; 0.3331 0.6659 0.9773; 0.5003 0.9167 0.9749; 0.6668 0.9998 0.2261; 0.8348 0.2474 0.2293; 0.6660 0.1666 0.4772; 0.8349 0.4145 0.4801; 0.6678 0.0014 0.7311; 0.8334 0.2485 0.7278; 0.6670 0.1671 0.9798; 0.8338 0.4148 0.9771; 0.6674 0.4865 0.2300; 0.8457 0.7569 0.2317; 0.6682 0.6647 0.4828; 0.8337 0.9188 0.4798; 0.6676 0.4982 0.7277; 0.8343 0.7513 0.7260; 0.6677 0.6661 0.9711; 0.8339 0.9171 0.9774"}}, "run_times": ["one route's r²SCAN+rVV10 relaxations and elastic bands in our DFT code, with starts and steps from PET-MAD (96 atoms): 576 s on 4 vCPUs (AMD EPYC).", "a search for paths with PET-MAD, and its r²SCAN+rVV10 saddles in our DFT code, 2 runs (96 atoms): 1,572 to 3,535 s each on 16 vCPUs (AMD EPYC).", "r²SCAN+rVV10 single points in our DFT code, with a search for lower electronic states and Bader charges (96 atoms): 257 s on 16 vCPUs (AMD EPYC).", "the phases, bands and saddle relaxed again in r²SCAN, in our DFT code, with steps from PET-MAD (96 atoms): 259 s on 8 vCPUs (AMD EPYC).", "r²SCAN single points in our DFT code, with a search for lower electronic states (96 atoms): 133 s on 16 vCPUs (AMD EPYC).", "the phases, bands and saddle relaxed again in PBEsol, in our DFT code, with steps from PET-MAD (96 atoms): 353 s on 8 vCPUs (AMD EPYC).", "PBEsol single points in our DFT code, with a search for lower electronic states (96 atoms): 34 s on 16 vCPUs (AMD EPYC).", "the phases, bands and saddle relaxed again in LDA, in our DFT code, with steps from PET-MAD (96 atoms): 259 s on 8 vCPUs (AMD EPYC).", "LDA single points in our DFT code, with a search for lower electronic states (96 atoms): 28 s on 16 vCPUs (Intel Xeon).", "HSE06 single points in our DFT code, with a search for lower electronic states (96 atoms): 40 s on one H200.", "r²SCAN+rVV10 single points in our DFT code, with a search for lower electronic states and Berry phases (96 atoms): 222 s on 8 vCPUs (AMD EPYC).", "r²SCAN single points in our DFT code, with a search for lower electronic states and Berry phases (96 atoms): 141 s on 16 vCPUs (AMD EPYC).", "PBEsol single points in our DFT code, with a search for lower electronic states and Berry phases (96 atoms): 50 s on 16 vCPUs (AMD EPYC).", "LDA single points in our DFT code, with a search for lower electronic states and Berry phases (96 atoms): 51 s on 16 vCPUs (AMD EPYC)."]}